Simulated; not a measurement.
{"formula": "TiNb4Al", "space_group": "P2_1/m", "property": "relaxed structure and formation energy", "method": {"name": "r²SCAN", "program": "dft", "known_error": "On alloys and other crystals with few anions or none in our tests, it missed measured formation enthalpies by 0.05 eV per atom and volumes by 1.5% on average. Its competing phases and elements may have used any of our builds. Put on one zero, their energies agreed within 0.13 meV per atom in nine of ten, but about one magnetic run in fifty ended in another state."}, "notes": ["A learned potential took the relaxation's first steps, and DFT finished it. No distortion of lower symmetry was looked for, except any that an order of spins or orbitals brings, so the crystal may be unstable against one.", "The hull is built from a list of measured and predicted phases of these elements, in the same method. Most of those were relaxed by a learned potential and then loosely by DFT, which in a few left the potential's cell as it was.", "In our tests the cohesive energies of 22 transition metals missed by 0.4 eV per atom on average, and a compound carries its elements' errors in proportion.", "The states at the Fermi level are averaged over about 0.1 eV.", "A label such as Nb1 counts that element's sites, in the structure's order.", "The formation energy is relative to ω-Ti (lower in r²SCAN than its usual form), bcc Nb and fcc Al.", "Our list of phases has no other structure of this formula, so none was compared."], "values": {"formation_energy_eV_per_atom": -0.104, "energy_above_hull_meV_per_atom": 84, "cohesive_energy_eV_per_atom": 5.77, "band_gap_eV": 0.0, "states_at_fermi_level_per_eV_per_atom": 1.0, "unenhanced_sommerfeld_coefficient_mJ_per_K2_per_mol_of_atoms": 2.36, "density_g_per_cm3": 7.07, "volume_Å3_per_atom": 17.48, "magnetic_order": "none", "dimensions_of_bonding": 3, "is_polar": false, "nearest_neighbours_Å": {"Nb–Nb": 2.73, "Ti–Al": 2.78}, "neighbours": {"Ti": "2 Al at 2.78 and 2.80 Å and 12 Nb at 2.83 to 3.28 Å", "Nb1": "8 Nb (5 at 2.77 to 2.83 and 3 at 3.35 to 3.50 Å), 3 Al (1 at 2.88 and 2 at 2.91 Å) and 3 Ti (1 at 3.15 and 2 at 3.21 Å)", "Nb2": "8 Nb (5 at 2.73 to 2.81 and 3 at 3.40 to 3.50 Å), 3 Al (2 at 2.89 and 1 at 3.17 Å) and 3 Ti (1 at 2.90 and 2 at 3.22 Å)", "Nb3": "8 Nb (5 at 2.77 to 2.81 and 3 at 3.35 to 3.39 Å), 3 Ti (2 at 2.83 and 1 at 2.90 Å) and 3 Al (2 at 3.22 and 1 at 3.29 Å)", "Nb4": "8 Nb (5 at 2.77 to 2.83 and 3 at 3.35 to 3.40 Å), 3 Ti (2 at 2.88 and 1 at 3.28 Å) and 3 Al (1 at 2.89 and 2 at 3.17 Å)", "Al": "2 Ti at 2.78 and 2.80 Å and 12 Nb at 2.88 to 3.29 Å"}, "lowest_mixture_of_other_formulas": [{"formula": "TiNbAl", "space_group": "P6_3/mmc", "share_of_atoms": 0.5, "formation_energy_eV_per_atom": -0.377, "structure_is_by_analogy": true}, {"formula": "Nb", "share_of_atoms": 0.5}], "energy_above_that_mixture_meV_per_atom": 84}, "structure": {"cell": {"a": 5.575, "b": 4.628, "c": 8.598, "beta": 109.03}, "sites": [["Ti", "2e", 0.1238, 0.25, 0.2458], ["Nb", "2e", 0.2758, 0.25, 0.9233], ["Nb", "2e", 0.4792, 0.25, 0.5792], ["Nb", "2e", 0.7741, 0.25, 0.9116], ["Nb", "2e", 0.979, 0.25, 0.586], ["Al", "2e", 0.6292, 0.25, 0.2536]], "relaxed_in": "r²SCAN", "before_relaxation": {"source": "a calculated one from the Alexandria database", "space_group": "P2_1/m", "cell": {"a": 5.614, "b": 4.638, "c": 8.608, "beta": 108.95}, "sites": [["Ti", "2e", 0.125, 0.25, 0.2456], ["Nb", "2e", 0.2795, 0.25, 0.9237], ["Nb", "2e", 0.4763, 0.25, 0.5791], ["Nb", "2e", 0.7764, 0.25, 0.9122], ["Nb", "2e", 0.9766, 0.25, 0.5868], ["Al", "2e", 0.6312, 0.25, 0.254]]}}, "notes_on_the_results": {"notes": ["No lower state came from starting with parallel or opposed spins."]}, "run_times": {"relaxation_and_ground_state": ["The learned potential PET-MAD, first guess at the structure, which DFT may not use (12 atoms): 17 s on 4 vCPUs (Intel Xeon).", "r²SCAN single point, 3 runs (12 atoms): from 10 s (160 k-points, light settings) to 22 s (48 k-points, spin-polarised) on 4 vCPUs (AMD EPYC), summing to 45 s.", "r²SCAN single point, 18 runs: from 8 s (12 atoms, 168 k-points, spin-polarised, light settings) to 25 s (24 atoms, 80 k-points, spin-polarised, light settings) on 16 vCPUs, summing to 3.8 min.", "r²SCAN relaxation, 2 runs (12 atoms): 13 s (200 k-points, 7 steps) and 23 s (432 k-points, 5 steps) on 16 vCPUs (AMD EPYC).", "r²SCAN single point with band energies (12 atoms, 240 k-points, bands at 276 k-points): 16 s on 16 vCPUs (AMD EPYC).", "Together these used 79 vCPU-minutes."]}}